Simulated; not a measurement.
{"formula": "C4H10BN3", "space_group": "P2_1/c", "property": "spin–orbit splittings at the band edges", "method": {"name": "r²SCAN with spin–orbit coupling", "program": "dft", "known_error": "In our tests on 11 semiconductors with no atom heavier than tellurium, r²SCAN's split-off energies were typically 5% under the measured ones (in Carrier and Wei, arXiv:cond-mat/0403409), while its gaps are usually too narrow, and its spin splittings have had only one test against measurement (Sakano et al., arXiv:1205.3005)."}, "notes": ["The bands, and so the gap, were made self-consistent with spin–orbit coupling, with no atom moved.", "The crystal has an inversion, which with time reversal keeps every level twofold, so no band's spins are split.", "Coordinates of k are in the reciprocal axes of the conventional cell.", "The remaining notes are on the crystal's structure and ground state.", "In a crystal of molecules, the gap in r²SCAN+rVV10 was typically 35 to 45% narrower than by G₀W₀ in our tests."], "values": {"r²SCAN_gap_without_the_coupling_eV": 5.15, "r²SCAN_gap_with_the_coupling_eV": 5.15, "valence_top_at": "near k = (0, 0.42, 0)", "conduction_bottom_at": "near k = (0.5, 0.17, 0)", "valence_spin_splitting_meV": 0, "valence_spin_splitting_coefficient_α_eV_Å": 0, "conduction_spin_splitting_meV": 0, "conduction_spin_splitting_coefficient_α_eV_Å": 0}, "structure": {"cell": {"a": 11.248, "b": 4.449, "c": 12.396, "beta": 102.13}, "sites": [["C", "4e", 0.0591, 0.2228, 0.1187], ["C", "4e", 0.2443, 0.1578, 0.8767], ["C", "4e", 0.2444, 0.5118, 0.2095], ["C", "4e", 0.4141, 0.6918, 0.3591], ["H", "4e", 0.0296, 0.6947, 0.8723], ["H", "4e", 0.06, -0.0219, 0.1178], ["H", "4e", 0.0813, 0.1904, 0.5435], ["H", "4e", 0.2087, 0.6562, 0.0257], ["H", "4e", 0.2724, 0.1911, 0.9646], ["H", "4e", 0.3072, 0.5614, 0.6346], ["H", "4e", 0.3805, 0.5571, 0.0991], ["H", "4e", 0.4117, 0.6025, 0.8113], ["H", "4e", 0.4174, 0.7464, 0.4453], ["H", "4e", 0.4941, 0.5613, 0.3514], ["B", "4e", 0.2856, 0.6759, 0.11], ["N", "4e", 0.1499, 0.2169, 0.3137], ["N", "4e", 0.1512, 0.1738, 0.711], ["N", "4e", 0.3037, 0.5228, 0.317]], "relaxed_in": "r²SCAN+rVV10", "starting_structure": "a measured one from the Crystallography Open Database"}, "ground_state": {"method": "r²SCAN+rVV10", "program": "dft", "energy_above_hull_meV_per_atom": 319, "magnetic_order": "none"}, "notes_on_the_results": {"notes": ["Without the coupling, neither edge is a threefold level that lies clear of the other bands, so no split-off energy is given.", "The remaining notes are on the crystal's structure and ground state.", "Its volume ends 9% smaller than in the measured structure from which it began. The calculation leaves out thermal and zero-point expansion."]}, "run_times": {"this_property": ["r²SCAN single point, 2 runs (72 atoms): 5 s (18 k-points) and 13 s (70 k-points) on 16 vCPUs.", "r²SCAN single point with band energies, 3 runs (72 atoms, 18 k-points): from 15 s (bands at 68 k-points) to 58 s (bands at 44 k-points) on 16 vCPUs, summing to 92 s.", "r²SCAN+SOC single point with band energies (72 atoms, 18 k-points, with a search for the band edges over many further k-points): 30 s on 16 vCPUs (Intel Xeon).", "Together these used 37 vCPU-minutes."]}}